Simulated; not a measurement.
{"formula": "CaScPt", "space_group": "P4/nmm", "property": "relaxed structure and formation energy", "method": {"name": "r²SCAN", "program": "dft", "known_error": "On alloys and other crystals with few anions or none in our tests, it missed measured formation enthalpies by 0.05 eV per atom and volumes by 1.5% on average. Its competing phases and elements may have used any of our builds. Put on one zero, their energies agreed within 0.13 meV per atom in nine of ten, but about one magnetic run in fifty ended in another state."}, "notes": ["A learned potential took the relaxation's first steps, and DFT finished it. No distortion of lower symmetry was looked for, except any that an order of spins or orbitals brings, so the crystal may be unstable against one.", "The values with spin–orbit coupling rest on a further run, with no atom moved. All the others leave it out.", "The hull is built from a list of measured and predicted phases of these elements, in the same method. Most of those were relaxed by a learned potential and then loosely by DFT, which in a few left the potential's cell as it was.", "In our tests the cohesive energies of 22 transition metals missed by 0.4 eV per atom on average, and a compound carries its elements' errors in proportion.", "The states at the Fermi level are averaged over about 0.1 eV.", "The formation energy is relative to fcc Ca, hcp Sc (ferromagnetic in r²SCAN, unlike the real metal; the moments lower that metal by about 40 meV per Sc atom) and fcc Pt."], "structure": {"origin_choice": 2, "cell": {"a": 4.458, "c": 7.43}, "sites": [["Ca", "2c", 0.25, 0.25, 0.3669], ["Sc", "2a", 0.75, 0.25, 0], ["Pt", "2c", 0.25, 0.25, 0.7937]], "relaxed_in": "r²SCAN", "before_relaxation": {"source": "a calculated one from the Alexandria database", "space_group": "P4/nmm", "origin_choice": 2, "cell": {"a": 4.471, "c": 7.435}, "sites": [["Ca", "2c", 0.25, 0.25, 0.3661], ["Sc", "2a", 0.75, 0.25, 0], ["Pt", "2c", 0.25, 0.25, 0.7918]]}}, "values": {"formation_energy_eV_per_atom": -0.928, "energy_above_hull_meV_per_atom": 15, "cohesive_energy_eV_per_atom": 4.86, "band_gap_eV": 0.0, "states_at_fermi_level_per_eV_per_atom": 1.05, "unenhanced_sommerfeld_coefficient_mJ_per_K2_per_mol_of_atoms": 2.48, "density_g_per_cm3": 6.3, "volume_Å3_per_atom": 24.61, "magnetic_order": "none", "formation_energy_with_spin_orbit_eV_per_atom": -0.922, "band_gap_with_spin_orbit_eV": 0.0, "states_at_fermi_level_with_spin_orbit_per_eV_per_atom": 1.0, "dimensions_of_bonding": 3, "is_polar": false, "nearest_neighbours_Å": {"Sc–Pt": 2.71, "Ca–Pt": 3.17}, "neighbours": {"Ca": "5 Pt (1 at 3.17 and 4 at 3.37 Å), 4 Sc at 3.52 Å and 4 Ca at 3.72 Å", "Sc": "4 Pt at 2.71 Å, 4 Sc at 3.15 Å and 4 Ca at 3.52 Å [distorted cuboctahedron]", "Pt": "4 Sc at 2.71 Å and 5 Ca (1 at 3.17 and 4 at 3.37 Å)"}, "lowest_mixture_of_other_formulas": [{"formula": "Ca7Pt3", "space_group": "Pnma", "share_of_atoms": 0.476, "formation_energy_eV_per_atom": -0.769, "structure_is_by_analogy": true}, {"formula": "Sc2Pt", "space_group": "Pnma", "share_of_atoms": 0.286, "formation_energy_eV_per_atom": -1.047, "structure_is_from": "the Materials Project"}, {"formula": "Sc3Pt2", "space_group": "P-3m1", "share_of_atoms": 0.238, "formation_energy_eV_per_atom": -1.157, "structure_is_from": "OQMD"}], "energy_above_that_mixture_meV_per_atom": 13}, "notes_on_the_results": {"notes": ["The crystal lies 15 meV per atom above another structure of this formula, one built by analogy with a form of CaMgPd, in space group Pnma. That structure has a formation energy of −0.943 eV per atom and 23.3 Å³ per atom, and is listed with 12 atoms in its primitive cell. On its own mesh of k-points, that structure's gap is zero in r²SCAN.", "The relaxed crystal is itself among the listed phases, one from Alexandria.", "No lower state came from starting with parallel or opposed spins."]}, "run_times": {"relaxation_and_ground_state": ["The learned potential PET-MAD, first guess at the structure, which DFT may not use (6 atoms): 10 s on 4 vCPUs (AMD EPYC).", "r²SCAN single point, 16 runs: from 7 s (6 atoms, 216 k-points, light settings) to 28 s (12 atoms, 128 k-points, spin-polarised, light settings) on 4 vCPUs (AMD EPYC), summing to 4.0 min.", "r²SCAN single point (12 atoms, 108 k-points, spin-polarised, light settings): 12 s on 16 vCPUs (AMD EPYC).", "r²SCAN relaxation (6 atoms, 256 k-points, 6 steps): 15 s on 4 vCPUs (AMD EPYC).", "r²SCAN relaxation (6 atoms, 576 k-points, 4 steps): 13 s on 16 vCPUs (AMD EPYC).", "r²SCAN single point with band energies (6 atoms, 294 k-points, bands at 160 k-points): 11 s on 4 vCPUs (AMD EPYC).", "r²SCAN single point with density of states (6 atoms, 128 k-points, 1,024-point k-mesh for the density of states): 17 s on 4 vCPUs (AMD EPYC).", "r²SCAN+SOC single point with density of states (6 atoms, 128 k-points, 1,024-point k-mesh for the density of states): 20 s on 16 vCPUs (AMD EPYC).", "Together these used 31 vCPU-minutes."]}}